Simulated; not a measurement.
{"formula": "Ba2FeWO6", "space_group": "Immm", "property": "relaxed structure and formation energy", "method": {"name": "r²SCAN+U (U = 2.5 eV on Fe and 3 eV on W)", "program": "dft", "known_error": "On oxides and halides with a U in our tests, it missed measured formation enthalpies by 0.03 eV per atom and volumes by 1% on average. Its competing phases and elements may have used one too. Put on one zero, their energies agreed within 0.13 meV per atom in nine of ten, but about one magnetic run in fifty ended in another state."}, "notes": ["A learned potential took the relaxation's first steps, and DFT finished it. No distortion of lower symmetry was looked for, except any that an order of spins or orbitals brings, so the crystal may be unstable against one.", "The values with spin–orbit coupling rest on a further run, with no atom moved and the spins started along c. All the others leave it out.", "The hull is built from a list of measured and predicted phases of these elements, in the same method. Most of those were relaxed by a learned potential and then loosely by DFT, which in a few left the potential's cell as it was.", "The energies of the metals with a U, and of O₂, F₂ and Cl₂, each have a shift that is fitted to measured formation enthalpies.", "A label such as O1 counts that element's sites, in the structure's order.", "The formation energy is relative to bcc Ba, Fe's fitted energy, W's fitted energy and O₂'s fitted energy.", "Its gap is called direct or indirect in the zone of the magnetic cell, which is twice as large as the crystal's primitive cell and folds its bands.", "The formation energy isn't corrected for spin–orbit coupling.", "In our tests on oxides, the gap in r²SCAN with a U missed measured ones by 0.5 eV on average, and was about as often too wide as too narrow.", "r²SCAN+U can choose the wrong magnetic order, or give one to a crystal that really has none.", "With a U, an order of the d orbitals can distort a crystal far more than it really does."], "caution": "Some of these results are doubtful; see the notes after them.", "values": {"formation_energy_eV_per_atom": -2.677, "energy_above_hull_meV_per_atom": 0, "band_gap_eV": 1.59, "gap_is_direct": true, "least_direct_gap_eV": 1.59, "density_g_per_cm3": 7.45, "volume_Å3_per_atom": 13.6, "magnetic_order": "antiferromagnetic", "kind_of_order_is_decided_in_this_method": true, "net_moment_μB_per_formula_unit": 0.0, "band_gap_with_spin_orbit_eV": 1.57, "dimensions_of_bonding": 3, "is_polar": false, "nearest_neighbours_Å": {"W–O": 1.93, "Fe–O": 2.13, "Ba–O": 2.86}, "neighbours": {"Ba": "12 O (2 at 2.86, 6 at 2.89 and 4 at 2.90 Å) [BaO₁₂ cuboctahedron]", "Fe": "6 O (4 at 2.13 and 2 at 2.20 Å) [FeO₆ octahedron]", "W": "6 O at 1.93 Å [WO₆ octahedron]", "O1": "1 W at 1.93 Å, 1 Fe at 2.20 Å (W–O–Fe 180°) and 4 Ba (2 at 2.86 and 2 at 2.89 Å)", "O2": "1 W at 1.93 Å, 1 Fe at 2.13 Å (W–O–Fe 179°) and 4 Ba (2 at 2.89 and 2 at 2.90 Å)"}, "shortest_distances_of_other_pairs_Å": {"Ba–Fe": 3.51, "Ba–W": 3.53}, "lowest_mixture_of_other_formulas": [{"formula": "Ba5Fe3W2O15", "space_group": "P4/m", "share_of_atoms": 0.625, "formation_energy_eV_per_atom": -2.617, "structure_is_from": "the Materials Project"}, {"formula": "Ba3W2O9", "space_group": "R-3c", "share_of_atoms": 0.35, "formation_energy_eV_per_atom": -2.877, "structure_is_from": "the Materials Project"}, {"formula": "Fe", "share_of_atoms": 0.025}], "energy_above_that_mixture_meV_per_atom": -35}, "measured": ["Measured at an unlisted temperature, in space group Fm-3m: a = 8.120 Å (Azad et al., Materials Research Bulletin 37, 1797, 2002; COD 1531103). The relaxed volume is 1.6% larger. The relaxed crystal is less symmetric than the measured one: its cell's shape differs by strains of up to 1.2%, and its atoms are displaced by up to 0.04 Å.", "Measured on Ba2FeWO6 (I4/mmm): volume 13.38 Å³/atom (diffraction)."], "structure": {"cell": {"a": 5.702, "b": 5.781, "c": 8.25}, "sites": [["Ba", "4i", 0, 0, 0.248], ["Fe", "2b", 0, 0.5, 0.5], ["W", "2d", 0.5, 0, 0.5], ["O", "4j", 0.5, 0, 0.2664], ["O", "8n", 0.2391, 0.2638, 0]], "relaxed_in": "r²SCAN+U (U = 2.5 eV on Fe and 3 eV on W)", "before_relaxation": {"source": "a measured one from the Crystallography Open Database", "space_group": "Fm-3m", "cell": {"a": 8.12}, "sites": [["Ba", "8c", 0.25, 0.25, 0.25], ["Fe", "4a", 0, 0, 0], ["W", "4b", 0.5, 0.5, 0.5], ["O", "24e", 0.262, 0, 0]]}}, "notes_on_the_results": {"notes": ["The crystal's structure is within 0.1 Å of space group Fm-3m.", "The crystal's relaxation began in space group Fm-3m with 10 atoms in the primitive cell, and didn't keep that symmetry.", "Through its 12 O, Ba shares faces with 6 Ba, 4 Fe and 4 W, and corners with 12 Ba. Through its 6 O, Fe shares faces with 8 Ba, and corners with 6 W. Through its 6 O, W shares faces with 8 Ba, and corners with 6 Fe.", "Another structure of this formula, one from the Materials Project in space group C2/c, lies 2 meV per atom below the crystal, which counts as a tie, and has nearly the same volume.", "The lowest calculated mixture of competing phases rests on the fitted energy of Fe, with which that metal's compounds are usually off by 0.1 eV for each of its atoms, and seldom by over 0.3. Alloys and other metal-rich compounds of Fe are left out in r²SCAN+U, and one of them might lower the mixture.", "Occupations of the d shells' natural orbitals, out of 1 for each spin, with U = 2.5 eV on Fe and 3 eV on W: Fe, majority 1.00 × 2, 0.99 × 3 and minority 0.96, 0.11, 0.09, 0.04 × 2; W, 0.39 × 2, 0.36, 0.35 × 2 in both spins.", "The electrons with a U may settle in several states, and this is the lowest that a search found in this cell. The orbitals with a U have less symmetry than the starting structure, and the atoms were free to follow."]}, "run_times": {"relaxation_and_ground_state": ["r²SCAN+U single point (10 atoms, 4×4×4 k-mesh, spin-polarised): 13 s on 4 vCPUs (AMD EPYC).", "r²SCAN+U search for the lowest filling of the orbitals, 3 runs (spin-polarised, light settings): from 15 s (20 atoms, 15 k-points) to 50 s (10 atoms, 16 k-points) on 4 vCPUs (AMD EPYC), summing to 94 s.", "r²SCAN+U single point, 13 runs: from 8 s (10 atoms, 4×4×4 k-mesh, spin-polarised) to 28 s (20 atoms, 32 k-points, spin-polarised, light settings) on 4 vCPUs (AMD EPYC), summing to 3.5 min.", "r²SCAN+U relaxation, 3 runs (10 atoms, spin-polarised): from 16 s (4×4×4 k-mesh, 5 steps) to 19 s (4×4×4 k-mesh, 6 steps) on 4 vCPUs (AMD EPYC), summing to 51 s.", "r²SCAN+U relaxation, 3 runs (spin-polarised): from 13 s (10 atoms, 300 k-points, 2 steps) to 44 s (20 atoms, 160 k-points, 4 steps) on 16 vCPUs (AMD EPYC), summing to 71 s.", "r²SCAN+U single point with band energies, 2 runs (20 atoms, 160 k-points, spin-polarised): 23 s (bands at 13 k-points) and 39 s (bands at 80 k-points) on 16 vCPUs (AMD EPYC).", "r²SCAN+U single point with band energies (20 atoms, 24 k-points, bands at 11 k-points, spin-polarised): 28 s on 4 vCPUs (AMD EPYC).", "r²SCAN+U+SOC single point with band energies (20 atoms, 24 k-points, bands at 11 k-points): 86 s on 16 vCPUs (AMD EPYC).", "Together these used 85 vCPU-minutes."]}}